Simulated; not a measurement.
{"formula": "Ta6Co16Ge7", "space_group": "Fm-3m", "property": "magnetic moments under pressure", "method": {"name": "r²SCAN, from cells of slightly less and more volume with the shape and atoms relaxed, at 0 K", "program": "dft", "known_error": "In our tests of r²SCAN on three strongly magnetic metals, the net moment's fall with pressure was within 12% of the measured one in two of them, but three times too small in YFe₂, and in 29 crystals whose d ln m/d ln V was 1 or more, another meta-GGA found no magnetic order in half, and typically differed by a factor of two in the rest."}, "notes": ["The values leave out spin–orbit coupling.", "The remaining notes are on the crystal's structure and ground state.", "r²SCAN puts the magnetic metals Cr, Fe and Co too low in energy beside many of their compounds, so one that has been made can seem unstable, most of all where that element is among its competing phases.", "r²SCAN can give a metal moments that are too large, or that the real one lacks, and can choose the wrong order."], "structure": {"cell": {"a": 11.321}, "sites": [["Ta", "24e", 0.2997, 0, 0], ["Co", "32f", 0.1188, 0.1188, 0.1188], ["Co", "32f", 0.3299, 0.3299, 0.3299], ["Ge", "4a", 0, 0, 0], ["Ge", "24d", 0, 0.25, 0.25]], "relaxed_in": "r²SCAN", "starting_structure": "a calculated one from the Materials Project"}, "values": {"log_moment_slope_with_log_volume": 2.33, "hydrostatic_bulk_modulus_GPa": 219}, "ground_state": {"method": "r²SCAN", "program": "dft", "energy_above_hull_meV_per_atom": 94, "magnetic_order": "antiferromagnetic"}, "notes_on_the_results": {"notes": ["With 2% less and more volume (steps of 0.02 in ln V), and the shape and atoms relaxed, in the same magnetic order, the pressure changes by +4.59 and −4.18 GPa, which is a bulk modulus of 219 GPa.", "The integral of the spin density's size, which is 0.72 μB per atom, changes by −4.78% when squeezed and by +4.54% when stretched, so d ln m/d ln V is 2.33."]}, "run_times": {"this_property": ["r²SCAN relaxation in a fixed cell, 3 runs (29 atoms, 6×6×6 k-mesh, spin-polarised): from 54 s (2 steps) to 2.2 min (4 steps) on 16 vCPUs (AMD EPYC), summing to 4.2 min."]}}